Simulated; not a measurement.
{"formula": "MgAl10O16", "space_group": "R3m", "property": "Seebeck coefficient against doping and temperature", "of": {"carriers": "electrons"}, "method": {"name": "Boltzmann equation at a constant relaxation time, on HSE06's bands with spin–orbit coupling, as our own script fitted them to its levels and r²SCAN's", "program": "The DFT code and BoltzTraP2 26.3.1", "known_error": "In our only tests with gaps over 1 eV in r²SCAN, on three oxides and TiCoSb, whose gaps reach 2.2 eV, it fell short of all 14 measured coefficients, typically by a third. Our checks add no k-points between the lines that a note describes, so a value can occasionally be off by several times what they show, above all where many bands cross near an edge, as in a supercell."}, "notes": ["But for a few atoms, the crystal's cell is nearly 2 copies of a smaller one. The smaller cell's bands and phonon branches are folded into this one's zone, so a gap may be direct, or a state or mode lie at Γ, only by that folding.", "Each mass is that of one parabolic band with as many electrons and the same conductivity or Seebeck coefficient.", "The values without an axis are for grains of all orientations side by side.", "While one sign of carrier conducts, the coefficient depends on how the relaxation time changes with energy, and not on its length. The second set of values has scattering in proportion to the density of states, which in doped crystals missed measurements by more, nearly always falling short, and sometimes had the wrong sign.", "The highest power factor is sought among the dopings of 10¹⁷ to 10²¹ per cm³ that give the coefficient the carriers' own sign, and leave the Fermi level within 0.5 eV of the gap.", "Doping only moves the Fermi level in the static crystal's bands, which is crude at 10²¹ per cm³. Phonon drag and polarons are left out, and whether the crystal can be so doped or so heated isn't calculated.", "The remaining notes are on the crystal's structure and ground state.", "The gap in r²SCAN is typically 20 to 30% too narrow, by our tests."], "caution": "Some of these results are doubtful; see the notes after them.", "values": {"net_doping_per_cm3": [1e+18, 1e+19, 1e+20, 1e+21], "seebeck_coefficient_microvolt_per_K": {"300 K": [-375, -187, -56, null], "600 K": [-465, -270, -104, null], "900 K": [-518, -322, -143, null]}, "seebeck_coefficient_with_scattering_by_density_of_states_microvolt_per_K": {"300 K": [-330, -148, -34, null], "600 K": [-418, -225, -70, null], "900 K": [-469, -274, -101, null]}, "seebeck_coefficient_by_axis_microvolt_per_K": {"a": {"300 K": [-375, -187, -56, null], "600 K": [-465, -271, -105, null], "900 K": [-519, -323, -144, null]}, "c": {"300 K": [-375, -187, -55, null], "600 K": [-464, -270, -103, null], "900 K": [-516, -320, -140, null]}}, "conductivity_over_relaxation_time_1e18_per_ohm_m_s": {"300 K": [0.07, 0.69, 6.6, null], "600 K": [0.068, 0.68, 6.5, null], "900 K": [0.066, 0.66, 6.3, null]}, "conductivity_over_relaxation_time_by_axis_1e18_per_ohm_m_s": {"a": {"300 K": [0.07, 0.7, 6.7, null], "600 K": [0.069, 0.68, 6.6, null], "900 K": [0.067, 0.67, 6.5, null]}, "c": {"300 K": [0.068, 0.68, 6.4, null], "600 K": [0.066, 0.66, 6.3, null], "900 K": [0.064, 0.64, 6.1, null]}}, "fermi_level_above_the_conduction_band_bottom_eV": {"300 K": [-0.05, 0.03, 0.19, null], "600 K": [-0.15, -0.02, 0.18, null], "900 K": [-0.27, -0.09, 0.16, null]}, "conductivity_mass_in_electron_masses": {"300 K": [0.4, 0.41, 0.43, null], "600 K": [0.41, 0.42, 0.43, null], "900 K": [0.43, 0.43, 0.44, null]}, "seebeck_mass_in_electron_masses": {"300 K": [0.4, 0.4, 0.4, null], "600 K": [0.4, 0.4, 0.41, null], "900 K": [0.4, 0.4, 0.41, null]}, "highest_power_factor_over_relaxation_time_1e10_W_per_m_K2_s": {"300 K": 2.6, "600 K": 7.2, "900 K": 13}, "doping_at_that_power_factor_per_cm3": {"300 K": 2e+19, "600 K": 6e+19, "900 K": 1e+20}, "seebeck_coefficient_at_that_power_factor_microvolt_per_K": {"300 K": -130, "600 K": -132, "900 K": -138}, "gap_of_these_bands_eV": 6.57}, "structure": {"cell": {"a": 5.659, "c": 27.115}, "sites": [["Mg", "3a", 0, 0, 0.0002], ["Al", "3a", 0, 0, 0.1186], ["Al", "3a", 0, 0, 0.3121], ["Al", "3a", 0, 0, 0.5], ["Al", "3a", 0, 0, 0.6207], ["Al", "9b", 0.1613, 0.8387, 0.8894], ["Al", "9b", 0.168, 0.832, 0.3964], ["O", "3a", 0, 0, 0.1873], ["O", "3a", 0, 0, 0.4343], ["O", "3a", 0, 0, 0.6873], ["O", "3a", 0, 0, 0.9275], ["O", "9b", 0.1542, 0.8458, 0.2675], ["O", "9b", 0.1654, 0.8346, 0.7625], ["O", "9b", 0.1659, 0.8341, 0.5236], ["O", "9b", 0.1871, 0.8129, 0.0214]], "relaxed_in": "r²SCAN", "starting_structure": "a calculated one from the Materials Project"}, "ground_state": {"method": "r²SCAN", "program": "dft", "energy_above_hull_meV_per_atom": 30, "magnetic_order": "none"}, "notes_on_the_results": {"notes": ["The bands are r²SCAN's, corrected by a fit to HSE06's own levels at 35 k-points. Near the edges the fit misses a point that is left out of it by about 1 meV, on average.", "The bands have a gap of 6.57 eV, against a gap of 5.55 eV in r²SCAN with spin–orbit coupling.", "Within 0.3 eV of their bottom, the conduction bands have minima at Γ (one valley).", "The sums count the calculated bands' states within 1.2 eV of the band edges, with BoltzTraP2's limit on the Fermi function's argument (fd._FD_XMAX) set to 60. For the second set, our script finds the mean squared velocity at each energy in bins of 0.005 meV, on up to eight randomly shifted k-meshes.", "BoltzTraP2 interpolated the bands from 214 k-points that symmetry leaves distinct, and misses further points near the edges by about 1 meV. The crystal's lattice planes lie up to 9.0 Å apart, so each k-point near a band edge was put on a line of 16 across the zone, at right angles to those planes. As a check, the sums were repeated with lines of half as many, and with a Fourier series that is smoother from one line to the next, each time with other random shifts. That changes the given tables of Seebeck coefficients and conductivities by 1% or less, with a coefficient's size taken as at least 86 μV/K and at most 500.", "A null Seebeck coefficient at one doping is where the Fermi level would lie over 0.5 eV beyond the gap, which wasn't calculated."]}, "run_times": {"this_property": ["r²SCAN+SOC single point with band energies, 6 runs (27 atoms, 32 k-points): from 15 s (bands at 5 k-points) to 2.6 min (bands at 77 k-points) on 16 vCPUs, summing to 6.4 min.", "Gaussian-process model of a hybrid's correction to the bands, 3 runs: 1 s each on 4 vCPUs (AMD EPYC), summing to 3 s.", "HSE06+SOC single point with band energies, 3 runs (27 atoms, 25 k-points, light settings): from 4.6 min (bands at 9 k-points) to 6.1 min (bands at 12 k-points) on 16 vCPUs (AMD EPYC), summing to 16 min.", "BoltzTraP2, band interpolation and Boltzmann transport, 3 runs (27 atoms, 18 bands): from 27 s to 47 s (both of those: 214 irreducible k-points) on 4 vCPUs (AMD EPYC), summing to 1.8 min.", "BoltzTraP2, band interpolation and search for valleys (27 atoms, 18 bands, 66 irreducible k-points): 4 s on 4 vCPUs (AMD EPYC).", "Together these used 6.2 vCPU-hours."]}}